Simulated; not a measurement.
{"formula": "Cu12GaGe3", "space_group": "P4/mmm", "property": "orbital make-up of the electronic states", "method": {"name": "r²SCAN, with Löwdin's projections of the states", "program": "our DFT code", "known_error": "In our tests on 61 crystals, our DFT code and VASP agreed within 0.05 eV on a centre and 1 point on a share nine times in ten, but another choice of orbitals often changes a share by 10 to 60% of itself, and typically moves a centre by 0.1 eV, or by 0.3 for an early metal's d and 0.7 for a metal's p."}, "notes": ["Our DFT code projects the states on free atoms' orbitals, made orthogonal by Löwdin's method, and our own script averages over energy, so counts and shares are approximate.", "A shell's centre is the mean energy of the middle 80% of its filled states, over all its element's atoms, and its marks are the means around their 10% and 90% points. Its count includes its share of the bonds, so a formally empty shell has one too.", "Energies are from the Fermi level, and states are counted down to −12 eV, or −17 for Ga 4s, Ga 4p, Ge 4s and Ge 4p. A shell may have gaps between its marks, so its centre is a mean and needn't be a level. Weight in a distant band can pull a mark far out, and the centre too.", "Densities of states are of both spins, and are converged to about 5%, except beside narrow peaks and in dips. Those at the Fermi level are averaged over about 0.1 eV, so beside a steep edge they take in its tail.", "The rest of the states lies in shells that aren't named, such as most elements' outer s, or in no orbital, as between the atoms. Most metals' empty p shells aren't projected on, so their neighbours' counts and shares take in part of that weight."], "values": {"filled_shells": {"Cu 3d": {"electrons_per_atom": 9.7, "centre_eV": -3.43, "lower_mark_eV": -4.9, "upper_mark_eV": -2.3}, "Ga 4s": {"electrons_per_atom": 1.4, "centre_eV": -7.27, "lower_mark_eV": -10.0, "upper_mark_eV": -1.7}, "Ga 4p": {"electrons_per_atom": 2.8, "centre_eV": -4.15, "lower_mark_eV": -7.8, "upper_mark_eV": -0.6}, "Ge 4s": {"electrons_per_atom": 1.6, "centre_eV": -9.11, "lower_mark_eV": -11.6, "upper_mark_eV": -1.9}, "Ge 4p": {"electrons_per_atom": 3.4, "centre_eV": -4.29, "lower_mark_eV": -7.4, "upper_mark_eV": -0.6}}, "states_at_the_fermi_level_per_eV_per_atom": 0.27, "mean_states_per_eV_per_atom_in_ranges_from_the_fermi_level": {"−1.5 to 0 eV": 0.4, "−0.3 to 0 eV": 0.29, "0 to 0.3 eV": 0.28, "0 to 1.5 eV": 0.25}, "shares_at_the_fermi_level_percent": {"Ge 4p": 33, "Cu 3d": 27, "Ga 4p": 9, "Ge 4s": 6, "Ga 4s": 2, "the rest": 23}, "states_at_the_fermi_level_per_eV_per_atom_of_its_element": {"Cu 3d": 0.1, "Ga 4s": 0.083, "Ga 4p": 0.38, "Ge 4s": 0.081, "Ge 4p": 0.48}}, "structure": {"cell": {"a": 3.665, "c": 14.671}, "sites": [["Cu", "1a", 0, 0, 0], ["Cu", "1b", 0, 0, 0.5], ["Cu", "2g", 0, 0, 0.2495], ["Cu", "4i", 0, 0.5, 0.1243], ["Cu", "4i", 0, 0.5, 0.3743], ["Ga", "1c", 0.5, 0.5, 0], ["Ge", "1d", 0.5, 0.5, 0.5], ["Ge", "2h", 0.5, 0.5, 0.249]], "relaxed_in": "r²SCAN", "starting_structure": "a calculated one from the Alexandria database"}, "ground_state": {"method": "r²SCAN", "program": "our DFT code", "energy_above_hull_meV_per_atom": 30, "magnetic_order": "none"}, "notes_on_the_results": {"notes": ["Within 1.5 eV of the Fermi level the density of states, per eV and atom and averaged over about 0.1 eV, is highest (0.60) at −1.25 eV. It stays above half of that from −1.53 to −0.23 eV, which reaches beyond those 1.5 eV. Within 1.5 eV of the Fermi level it is lowest (0.22) at +0.85 eV."]}, "run_times": {"this_property": ["Our DFT code, r²SCAN single point with density of states (16 atoms, 300 k-points, 1,620-point k-mesh for the density of states): 31 s on 16 vCPUs (AMD EPYC)."]}}